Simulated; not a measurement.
{"material": "amorphous Ta₅₁Cu₂₇N₂₂", "nominal_atomic_percent": {"Cu": 27.0, "N": 22.0, "Ta": 51.0}, "how_its_cells_were_made": "The learned potential PET-MAD-S 1.6 cooled 6 melts of about 100 atoms (starting temperature 3800 to 4300 K) at 84 to 95 K/ps, with its pressure corrected to DFT's, to 45% of their starting temperature, and then to 300 K in a few ps. VASP, in r²SCAN at one k-point, without spin, then relaxed each glass's atoms and volume at 0 K. Springs keep nitrogen atoms from pairing while a cell is hot, so a real melt might lose that nitrogen as gas. So fast a quench leaves more disorder than a real glass has, and the composition may really crystallise or unmix.", "cell": "Number 5 of 6. One cell's values scatter about the glass's.", "atoms_in_the_cell": {"Cu": 27, "N": 22, "Ta": 51}, "structure": {"method": "A learned potential's quench, relaxed in r²SCAN by VASP.", "cubic_cell_side_angstrom": 11.135, "positions_angstrom": {"Cu": [[9.52, 6.03, 0.06], [9.64, 0.16, 6.32], [7.21, 7.47, 0.09], [0.08, 5.74, 9.42], [2.74, 5.95, 9.9], [0.17, 0.51, 4.11], [10.71, 0.87, 0.34], [5.01, 6.71, 5.02], [5.76, 4.63, 7.27], [0.95, 4.58, 0.26], [2.25, 10.24, 4.17], [5.58, 5.9, 9.46], [6.71, 6.82, 7.03], [7.0, 1.47, 3.81], [1.54, 3.77, 9.28], [4.3, 8.81, 3.92], [4.65, 6.37, 0.48], [10.83, 1.96, 9.36], [3.71, 4.35, 8.39], [1.69, 5.64, 7.47], [0.52, 1.27, 6.57], [1.59, 2.28, 0.06], [6.64, 4.64, 0.26], [5.71, 7.84, 2.04], [4.35, 2.8, 3.34], [7.79, 6.01, 1.85], [2.05, 3.3, 6.89]], "N": [[1.39, 5.89, 1.84], [8.9, 10.11, 9.42], [9.05, 4.85, 7.37], [6.97, 9.93, 7.46], [4.61, 0.14, 1.78], [8.68, 7.0, 5.73], [2.33, 8.75, 10.62], [10.49, 8.79, 3.71], [7.05, 1.33, 8.27], [1.81, 8.39, 2.19], [9.93, 3.92, 3.77], [7.27, 9.48, 4.91], [7.17, 5.11, 3.92], [7.29, 11.12, 1.1], [7.83, 2.46, 0.76], [10.54, 8.7, 0.54], [2.16, 5.78, 4.31], [4.41, 9.12, 8.0], [4.35, 1.69, 8.84], [4.87, 0.07, 6.31], [1.68, 10.33, 8.48], [10.59, 8.66, 7.55]], "Ta": [[8.85, 0.97, 2.08], [10.53, 5.28, 2.27], [8.77, 4.99, 5.27], [2.39, 7.49, 5.67], [5.95, 3.06, 9.38], [10.74, 3.63, 7.44], [10.65, 10.65, 8.52], [5.52, 9.1, 6.12], [6.32, 3.52, 5.07], [0.36, 9.97, 2.12], [0.21, 9.34, 5.63], [4.2, 8.38, 9.96], [4.11, 7.02, 7.59], [9.37, 7.88, 2.16], [4.03, 0.96, 10.79], [2.26, 4.1, 2.56], [2.34, 1.3, 8.56], [8.17, 5.47, 9.05], [8.59, 8.8, 6.65], [4.43, 2.1, 6.76], [9.87, 8.09, 9.57], [8.9, 9.94, 0.43], [5.92, 1.89, 1.44], [2.59, 1.04, 2.1], [6.48, 10.15, 2.98], [7.8, 0.99, 10.19], [9.42, 2.19, 4.92], [9.04, 10.16, 4.09], [0.69, 7.29, 3.61], [3.39, 9.51, 1.47], [3.57, 4.6, 5.27], [0.53, 4.55, 4.9], [10.39, 6.54, 6.99], [0.02, 2.57, 2.49], [8.15, 3.61, 2.56], [3.25, 6.75, 2.74], [0.97, 7.4, 0.47], [8.0, 2.92, 7.33], [5.87, 10.09, 0.11], [2.87, 10.28, 6.78], [3.95, 3.85, 0.28], [5.37, 10.96, 8.47], [7.34, 7.37, 4.21], [7.05, 0.37, 6.1], [5.46, 5.01, 2.7], [2.17, 2.04, 4.7], [1.39, 8.23, 8.58], [4.52, 0.4, 4.21], [7.26, 8.81, 9.1], [1.56, 10.64, 10.56], [9.38, 3.42, 11.02]]}}, "density": {"method": "The volume that VASP's r²SCAN gave after the learned potential's quench.", "known_error": "Against 31 measured amorphous metals it was 3% high on average, and its root-mean-square error in a change was 9%.", "g_per_cm3": 13.5}, "resistivity": {"method": "Calculated by the Kubo–Greenwood formula, in r²SCAN without spin, by our plane-wave PAW DFT code, at 500 eV on a shifted 3×3×3 mesh. The formula's delta function is broadened to a half-width of 0.1 eV at 1/e of its height. The conductivity is averaged over the axes. The structure is VASP's relaxed one, with no thermal motion, so the temperature enters only by the Fermi function. Spin–orbit coupling, localisation beyond the cell, and a real sample's impurities, voids and surfaces are left out.", "known_error": "It narrowly missed our bar on 93 measured amorphous metals with under 40% of Mn, Fe and Co. It was about 10% low on average, and the root-mean-square error of the logarithm was 26% (32% among films), against 53% for one constant. By a split made afterwards, the 71 that are based on transition metals give 21% against 28%, with 83% of clearly different pairs in the right order, where our bar is 85%. All ten that measure over 300 µΩ cm came out at 0.4 to 0.7 of that. Only one of the 93 held nitrogen, and none was a boride or phosphide of an early transition metal.", "cautions": ["Some of these results are doubtful; see the notes after them."], "at_300_k_microohm_cm": 195.0, "at_other_broadenings_microohm_cm": {"0.05 eV": 211.0, "0.2 eV": 190.0, "0.4 eV": 186.0}, "notes_on_the_results": {"cautions": ["In this cell, the program found no broadening at which the conductivity is level at 300 K.", "Among the checked alloys that were calculated at 100 to 200 µΩ cm, one constant did as well as this method (22%), so a small difference from another such alloy may not be real."]}}, "density_of_states": {"method": "Our sums over the same levels, in r²SCAN without spin, by our plane-wave PAW DFT code, each broadened by exp(−x²/s²) with s = 0.15 eV, and counting both spins.", "known_error": "It wasn't checked against measurements. A measured Sommerfeld coefficient is larger than the bare one, by the electrons' coupling to vibrations and spins.", "at_the_fermi_level_per_ev_and_atom": 0.45}, "run_times": ["r²SCAN ground state and Kubo–Greenwood sums in our DFT code (100 atoms): 276 s on 16 vCPUs (AMD EPYC)."]}